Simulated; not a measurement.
{"film": "amorphous In–Ga–Zn oxide (In:Ga:Zn = 5:1:6)", "defect": "an oxygen vacancy", "method": "Plane-wave PAW DFT in VASP 6.6.1, with the potentials In_d, Ga_d_GW, Zn, O and H, at 450 eV, in a periodic amorphous cell of about 72 metal atoms, made self-consistent at the one k-point (¼, ¼, ¼). Each run begins with a rough one in PBEsol, which in a charged cell gives a BRMIX warning, as it starts from neutral atoms. Every run is a single point at a structure that r²SCAN relaxed in our DFT code, in a cell that a learned potential had quenched. A defect's structure is a minimum from a search about one site. It needn't be the lowest there, nor its charge the stable one. The cell has one defect for about 100 O, and a uniform background cancels any charge. Its O are matched to the perfect film's by the least movement, which also names any vacant site, and a distance from the defect is from the nearest of that site and its H. The O K edge is the absorption of X-rays by one O's 1s electron, in the dipole approximation, as the mean of three polarisations. The cell is made self-consistent, without spin, with a whole 1s electron or half of one taken from that O and from the cell, in the meta-GGA r²SCAN or LAK. With that density held, the empty levels are found at four special k-points. A line's energy is its level, plus the cost in total energy of the whole hole in the same functional, plus one constant for each method, which puts crystalline ZnO's highest peak at 537.6 eV, the median of seven published spectra, which span 1.1 eV. Lines are Gaussians, 1 eV wide at half height, and there are no vibrations or excitations of a second electron. Everything is for 528 to 548 eV. The edge is where the cross-section first reaches 0.25 Mb, the mean energy is weighted by it, and a peak is a maximum that stands out by 3% of the highest. An initial-state shift is the depth of r²SCAN's 1s level with no hole, less the mean in the perfect cell. For that, the levels of the half of the atoms that lie furthest from the defect are aligned with the perfect cell's. The O is the hydroxyl's, or at a vacancy the one within 4 Å whose level the vacancy changes most, up or down. It's compared with the O at the same site of the perfect film. A film's spectrum would be the mean over all its O. In, Ga and Zn count as bonded to O within 2.65, 2.35 and 2.5 Å, and to H within 2.45, 2.2 and 2.25, and H to O within 1.3.", "film's_making": "The film is modelled by 7 cubic, periodic and stoichiometric cells of 162 atoms, with no surface and no hydrogen of their own. A learned potential cooled each from a melt, at 10 K/ps from 1,900 to 700 K, at no pressure. 1 more of this film's cells was dropped for beginning to crystallise. r²SCAN relaxed the cells to zero pressure, though a cube keeps a shear stress of about 1 GPa, and aged them: it put a vacancy (neutral, and +2) or a proton at each O, or a hydride beside each metal atom, relaxed, undid that and relaxed again, and kept any form that was over 0.04 eV lower with no O–O or metal–metal bond. A wider search can still find lower ones. A sputtered or ALD film isn't made so, and its structure may differ.", "known_errors": "At three sites in r²SCAN with a whole hole, a 3×3×3 mesh in place of the four k-points changed the cross-section by 1% on average, and moved the edge and peaks by at most 0.1 eV, though a faint peak can come or go. No larger cell was tried, and no second code has repeated a spectrum.", "lab_check": "Six measured peaks of crystalline β-Ga₂O₃, In₂O₃ and Mg(OH)₂ were compared with our nearest ones. On the scale that we had fixed beforehand, from the highest peaks of ZnO and MgO, r²SCAN's with a whole hole were 1.0 eV off on average, or 30% of the peaks' spacing, which misses our bar of 15%. That matched different peaks of MgO, so after seeing the spectra we set the scale here on ZnO alone. On it the miss is 0.5 eV (15%) with a whole hole in either functional, which is no fresh test. Half a hole does as well on the oxides, but gives no separate first peak in the hydroxide. The heights weren't checked, and we found no measured spectrum of a film like these or of a defect.", "series": "O K edges: oxygen vacancies in amorphous In–Ga–Zn oxide (In:Ga:Zn = 5:1:6)", "cell": {"name": "cell 2, site 112", "atoms_with_no_defect": "In30 Ga6 Zn36 O90", "side_Å": 12.76, "film's_density_g/cm³": 6.14}, "charge": "0", "metals_about_the_vacant_site_in_the_perfect_film": "InZn3", "atoms_within_4_Å_of_the_defect_or_described_below,_by_their_numbers_in_this_cell,_xyz_in_Å": "the vacant site: 0.00 0.00 0.00; In 22: -0.69 -1.19 -0.60; Zn 63: 0.95 -0.24 1.55; Zn 58: 1.49 0.08 -1.15; O 87: 0.63 1.88 -1.25; Zn 64: -1.20 1.33 -1.85; O 160: -0.56 -0.83 2.65; O 81: -2.63 -1.32 0.11; O 72: -1.36 -0.56 -2.57; Zn 55: 1.02 2.78 0.47; O 75: 1.53 1.66 2.04; O 131: 0.44 -2.94 -1.02; O 76: 2.06 -1.77 1.81; O 119: -2.92 1.48 -0.78; O 150: 3.25 -0.60 -0.86; O 105: 1.62 -0.46 -3.04; O 122: -0.72 3.23 1.14; In 1: -2.72 -0.47 2.29; O 141: -2.11 1.55 2.68; Zn 36: -0.25 2.25 3.00; In 24: -2.69 2.60 0.93; Zn 71: -0.76 -2.78 2.62", "about_this_form": ["In r²SCAN this form's highest filled level lies 0.3 to 0.7 eV under the conduction edge. "], "O": "atom 87", "is": "the most changed O within 4 Å", "neighbours_(and_how_many_O_each_metal_has)": "Zn at 1.95 Å (4 O), Zn at 1.98 Å (4 O), Zn at 1.99 Å (3 O), Zn at 2.00 Å (4 O)", "from_the_defect_Å": 2.34, "in_the_perfect_film": "Zn at 1.90 Å (4 O), Zn at 1.96 Å (4 O), Zn at 1.98 Å (5 O), Zn at 2.03 Å (4 O)", "moved_from_there_Å": 0.24, "initial-state_shift_in_r²SCAN_eV": 0.47, "of_which_the_change_from_the_perfect_film_eV": 0.42, "absorption_in_the_perfect_film": {"cross-section_in_Mb_at_every_0.5_eV_from_528_eV": {"r²SCAN, whole hole": "0.00 0.00 0.00 0.00 0.00 0.01 0.06 0.16 0.31 0.40 0.44 0.59 0.91 1.13 1.06 0.96 0.94 0.92 0.89 0.82 0.68 0.56 0.50 0.46 0.43 0.44 0.42 0.36 0.33 0.33 0.36 0.38 0.39 0.39 0.41 0.47 0.53 0.56 0.55 0.50 0.47", "r²SCAN, half a hole": "0.00 0.00 0.00 0.00 0.02 0.05 0.12 0.21 0.28 0.33 0.41 0.55 0.83 1.08 1.10 1.04 1.06 1.13 1.15 1.04 0.87 0.75 0.66 0.59 0.60 0.58 0.48 0.41 0.40 0.43 0.44 0.44 0.44 0.44 0.48 0.54 0.59 0.62 0.59 0.55 0.56", "LAK, whole hole": "0.00 0.00 0.00 0.00 0.00 0.02 0.07 0.19 0.33 0.39 0.45 0.64 0.96 1.11 1.00 0.92 0.91 0.87 0.83 0.76 0.64 0.52 0.47 0.43 0.40 0.42 0.40 0.35 0.32 0.33 0.36 0.36 0.37 0.37 0.40 0.45 0.51 0.55 0.54 0.48 0.47"}, "peaks_in_eV_(and_Mb)": {"r²SCAN, whole hole": "534.6 (1.14), 546.6 (0.57)", "r²SCAN, half a hole": "534.7 (1.12), 536.8 (1.15), 546.5 (0.62)", "LAK, whole hole": "534.4 (1.11), 546.6 (0.55)"}, "edge_eV": {"r²SCAN, whole hole": 531.81, "r²SCAN, half a hole": 531.72, "LAK, whole hole": 531.71}, "mean_energy_eV": {"r²SCAN, whole hole": 538.9, "r²SCAN, half a hole": 539.05, "LAK, whole hole": 538.83}}, "absorption_with_the_defect": {"cross-section_in_Mb_at_every_0.5_eV_from_528_eV": {"r²SCAN, whole hole": "0.00 0.00 0.00 0.00 0.00 0.03 0.09 0.19 0.32 0.43 0.54 0.64 0.72 0.85 0.97 1.12 1.20 1.11 1.02 0.92 0.71 0.51 0.42 0.40 0.39 0.42 0.43 0.40 0.37 0.33 0.32 0.33 0.32 0.34 0.34 0.35 0.38 0.42 0.44 0.42 0.41", "r²SCAN, half a hole": "0.00 0.00 0.00 0.00 0.03 0.09 0.15 0.23 0.35 0.43 0.50 0.57 0.67 0.78 0.95 1.23 1.34 1.30 1.33 1.23 0.93 0.69 0.58 0.53 0.56 0.59 0.55 0.49 0.43 0.41 0.40 0.38 0.38 0.38 0.39 0.41 0.45 0.47 0.47 0.46 0.45", "LAK, whole hole": "0.00 0.00 0.00 0.00 0.01 0.04 0.11 0.21 0.34 0.45 0.55 0.64 0.73 0.85 0.96 1.10 1.15 1.06 0.97 0.86 0.66 0.47 0.39 0.38 0.38 0.40 0.42 0.40 0.36 0.32 0.31 0.31 0.31 0.33 0.33 0.34 0.37 0.41 0.42 0.41 0.40"}, "peaks_in_eV_(and_Mb)": {"r²SCAN, whole hole": "535.9 (1.20), 540.9 (0.43)", "r²SCAN, half a hole": "535.9 (1.35), 540.4 (0.59)", "LAK, whole hole": "535.9 (1.16), 540.9 (0.42)"}, "edge_eV": {"r²SCAN, whole hole": 531.75, "r²SCAN, half a hole": 531.57, "LAK, whole hole": 531.66}, "mean_energy_eV": {"r²SCAN, whole hole": 538.5, "r²SCAN, half a hole": 538.64, "LAK, whole hole": 538.42}}, "change_from_the_perfect_film_eV": {"edge": {"r²SCAN, whole hole": -0.05, "r²SCAN, half a hole": -0.15, "LAK, whole hole": -0.05}, "mean energy": {"r²SCAN, whole hole": -0.4, "r²SCAN, half a hole": -0.41, "LAK, whole hole": -0.41}}, "run_times": ["r²SCAN ground state, with core levels and field gradients, in VASP, 2 runs (161 to 162 atoms): 456 to 599 s each on 16 vCPUs (AMD EPYC).", "r²SCAN single point with a core hole, and its absorption at that density, in VASP, 2 runs (161 to 162 atoms): 1,464 to 1,734 s each on 16 vCPUs (AMD EPYC, Intel Xeon).", "r²SCAN single point with half a core hole, and its absorption at that density, in VASP, 2 runs (161 to 162 atoms): 1,718 to 3,209 s each on 16 vCPUs (Intel Xeon).", "LAK single point with a core hole, and its absorption at that density, in VASP, 2 runs (161 to 162 atoms): 1,466 to 2,006 s each on 16 vCPUs (AMD EPYC, Intel Xeon).", "LAK ground state, with core levels and field gradients, in VASP, 2 runs (161 to 162 atoms): 570 to 936 s each on 16 vCPUs (AMD EPYC, Intel Xeon)."]}